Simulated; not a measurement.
{"formula": "Y2Cu2Sn", "space_group": "Immm", "property": "magnetic ground state among collinear orders", "method": {"name": "r²SCAN", "program": "dft", "known_error": "On metals with no moment on V to Ni or in an f shell in our tests, it told rightly whether a magnet has a net moment or is an antiferromagnet in 4 of 7, gave moments to 7 of 18 that have no magnetic order, and made weak magnets' moments several times too large. Its competing phases and elements may have used any of our builds. Put on one zero, their energies agreed within 0.13 meV per atom in nine of ten, but about one magnetic run in fifty ended in another state."}, "notes": ["The moments are spins alone, and a site's is that within a sphere whose radius is about 0.4 of its atom's shortest bond.", "The values with spin–orbit coupling rest on a further run, with no atom moved and the spins started along c. All the others leave it out.", "The polarisation is averaged over about 0.1 eV."], "caution": "Some of these results are doubtful; see the notes after them.", "structure": {"cell": {"a": 4.219, "b": 5.757, "c": 8.674}, "sites": [["Y", "4i", 0, 0, 0.2964], ["Cu", "4g", 0, 0.2907, 0], ["Sn", "2b", 0, 0.5, 0.5]], "relaxed_in": "r²SCAN", "starting_structure": "a calculated one from the Alexandria database"}, "values": {"magnetic_order": "ferromagnetic", "kind_of_order_is_decided_in_this_method": false, "net_moment_μB_per_formula_unit": 0.82, "magnetisation_T": 0.091, "site_moments_μB": {"Y": 0.14}, "spin_polarisation_at_fermi_level_percent": 12, "with_spin_orbit": {"net_spin_moment_μB_per_formula_unit": 0.67}, "without_it_on_the_same_k_points": {"net_spin_moment_μB_per_formula_unit": 0.67}, "list_of_orders": [{"order": "parallel spins", "energy_meV_per_magnetic_atom": 0}, {"order": "no moments", "energy_meV_per_magnetic_atom": 3.9}]}, "ground_state": {"method": "r²SCAN", "program": "dft", "energy_above_hull_meV_per_atom": 78}, "notes_on_the_results": {"notes": ["By their coarse meshes of k-points, the list's energies can be several meV off.", "Another structure of this formula, one from Alexandria in space group Cmmm, lies 36 meV per atom below the crystal.", "The magnetic order is undecided, since the lowest states are too close to rank with confidence. One of them has no moments, and the values are for another. DFT often gives a metal weak moments that the real one lacks, so this one's may not be real.", "This is the lowest state found from seven collinear starts. The list's distances and energies, per Y, are from rougher runs with fewer k-points, on the structure relaxed from parallel spins. With the two compared states relaxed and with the full k-points, the best other state lies 0.2 meV per Y higher."]}}